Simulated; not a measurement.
{"formula": "Ag2PO4", "space_group": "Fddd", "property": "magnetic moments under pressure", "method": {"name": "r²SCAN, from cells of slightly less and more volume with the shape and atoms relaxed, at 0 K", "program": "dft", "known_error": "In our tests of r²SCAN on three strongly magnetic metals, the net moment's fall with pressure was within 12% of the measured one in two of them, but three times too small in YFe₂, and in 29 crystals whose d ln m/d ln V was 1 or more, another meta-GGA found no magnetic order in half, and typically differed by a factor of two in the rest."}, "notes": ["The remaining notes are on the crystal's structure and ground state.", "Without a U, r²SCAN can turn an insulating oxide or halide with moments into a metal.", "r²SCAN can give a metal moments that are too large, or that the real one lacks, and can choose the wrong order."], "caution": "Some of these results are doubtful; see the notes after them.", "values": {"log_moment_slope_with_log_volume": 0.01, "hydrostatic_bulk_modulus_GPa": 74.9}, "structure": {"origin_choice": 2, "cell": {"a": 5.705, "b": 10.519, "c": 11.965}, "sites": [["Ag", "16f", 0.125, 0.4369, 0.125], ["P", "8a", 0.125, 0.125, 0.125], ["O", "32h", 0.0272, 0.2873, 0.4493]], "relaxed_in": "r²SCAN", "starting_structure": "a guess, made by putting other elements into another crystal's structure, and relaxing or resizing it with learned potentials"}, "ground_state": {"method": "r²SCAN", "program": "dft", "energy_above_hull_meV_per_atom": 0, "magnetic_order": "ferromagnetic"}, "notes_on_the_results": {"notes": ["With 2% less and more volume (steps of 0.02 in ln V), and the shape and atoms relaxed, in the same magnetic order, the pressure changes by +1.57 and −1.42 GPa, which is a bulk modulus of 74.9 GPa. Each 1% of volume changes a by 0.02%, b by 0.99% and c by −0.01%.", "The integral of the spin density's size, which is 0.16 μB per atom, changes by −0.06% when squeezed and by −0.02% when stretched, so d ln m/d ln V is 0.01. The net moment changes by 0.000 and −0.001 μB per formula unit.", "Its elastic constants didn't settle whether the structure is mechanically stable, and these results are for it with its symmetry kept."]}, "run_times": {"this_property": ["r²SCAN relaxation in a fixed cell, 8 runs (14 atoms, 500 k-points, spin-polarised): from 23 s (2 steps) to 40 s (4 steps) on 16 vCPUs (AMD EPYC), summing to 4.4 min."]}}